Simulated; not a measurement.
{"series": "H going under Ir(211)", "what_changes": "the coverage", "about": "These values are gathered from the members' own records, and the series may have further members that aren't given here. A pair of members is compared in the methods that have both. The methods disagree on it if two put it in opposite orders, each by more than any stated margin, and it's otherwise too close to tell if one is within that margin. Signs are counted likewise. A percentage is null where the mean size is within the margin. Agreement between methods doesn't show that they're right.", "quantities": [{"quantity": "the shallow state's energy over that on the face, in eV", "methods_and_checks": ["Plane-wave PAW DFT in VASP 6.6.1, with its usual datasets at 450 eV. rev-vdW-DF2 made the structures, from the proposals of the learned potential PET-MAD. RPBE, BEEF-vdW and r²SCAN+rVV10 are single points on those, with all lengths scaled to each one's own lattice. The face is an ideal one, in a small cell with no other defect, and energies are electronic unless they say otherwise. The shallow zone is the first 2 to 3 Å under the face, and the deep one the next as many. The values are for one atom going under, while any others stay on the face. Our check against measurements, mostly quoted ones, had only lone atoms in pure metals, with no halogen and only two on a lattice site. It added the interstitials' zero-point energies. For the deepest H's energy against the enthalpy of solution in the bulk, in 14 cases (H), rev-vdW-DF2 was off by a mean 0.11 eV (24% of their mean size), and by 21% in the changes between them, which met our mark. The first figure is 42% in RPBE, 52% in BEEF-vdW and 23% in r²SCAN+rVV10. For the face's state against the deepest, beside the enthalpy of segregation, in 15 cases (C, S, Si and H), rev-vdW-DF2 was off by a mean 0.29 eV (23% of their mean size), and by 56% in the changes between them, which missed our mark. The first figure is 25% in RPBE, 25% in BEEF-vdW and 30% in r²SCAN+rVV10. Those on a lattice site were off by 0.70 eV (50%) and 0.75 eV (79%), against measurements that we had marked beforehand as weak. For the barriers against measured ones, most of which are of diffusion in the bulk and were set beside the inner hop's, in 15 cases (C, H, N and O), rev-vdW-DF2 was off by a mean 0.24 eV (18% of their mean size), and by 34% in the changes between them, which missed our mark. The first figure is 17% in RPBE, 19% in BEEF-vdW and 19% in r²SCAN+rVV10."], "members": [{"member": "1.4 on each nm²", "rev-vdW-DF2": 1.57, "RPBE": 1.51, "BEEF-vdW": 1.5, "r²SCAN+rVV10": 1.65}, {"member": "9.6 on each nm²", "rev-vdW-DF2": 1.36, "RPBE": 1.28, "BEEF-vdW": 1.28, "r²SCAN+rVV10": 1.44}, {"member": "15.1 on each nm²", "note": "The top before the shallow state isn't on PET-MAD's lowest route, which gave none in DFT, so it may be too high. Its highest saddle lay under one of the two states.", "rev-vdW-DF2": 1.33, "RPBE": 1.24, "BEEF-vdW": 1.24, "r²SCAN+rVV10": 1.41}], "agreement": {"margin": 0.05, "all methods": {"on_each_member's_sign": {"agree": 3, "disagree": 0}, "on_each_pair's_order": {"agree": 2, "disagree": 0, "too_close_to_tell": 1}}, "RPBE against rev-vdW-DF2": {"on_each_member's_sign": {"agree": 3, "disagree": 0}, "on_each_pair's_order": {"agree": 2, "disagree": 0, "too_close_to_tell": 1}, "mean_difference": -0.0767, "mean_absolute_difference_as_percent_of_the_mean_size": 5.4, "mean_absolute_difference_in_changes_between_members_as_percent_of_their_mean_size": 12.5}, "BEEF-vdW against rev-vdW-DF2": {"on_each_member's_sign": {"agree": 3, "disagree": 0}, "on_each_pair's_order": {"agree": 2, "disagree": 0, "too_close_to_tell": 1}, "mean_difference": -0.08, "mean_absolute_difference_as_percent_of_the_mean_size": 5.6, "mean_absolute_difference_in_changes_between_members_as_percent_of_their_mean_size": 8.3}, "r²SCAN+rVV10 against rev-vdW-DF2": {"on_each_member's_sign": {"agree": 3, "disagree": 0}, "on_each_pair's_order": {"agree": 2, "disagree": 0, "too_close_to_tell": 1}, "mean_difference": 0.08, "mean_absolute_difference_as_percent_of_the_mean_size": 5.6, "mean_absolute_difference_in_changes_between_members_as_percent_of_their_mean_size": 0.0}}}, {"quantity": "the deep state's energy over that on the face, in eV", "methods_and_checks": ["Plane-wave PAW DFT in VASP 6.6.1, with its usual datasets at 450 eV. rev-vdW-DF2 made the structures, from the proposals of the learned potential PET-MAD. RPBE, BEEF-vdW and r²SCAN+rVV10 are single points on those, with all lengths scaled to each one's own lattice. The face is an ideal one, in a small cell with no other defect, and energies are electronic unless they say otherwise. The shallow zone is the first 2 to 3 Å under the face, and the deep one the next as many. The values are for one atom going under, while any others stay on the face. Our check against measurements, mostly quoted ones, had only lone atoms in pure metals, with no halogen and only two on a lattice site. It added the interstitials' zero-point energies. For the deepest H's energy against the enthalpy of solution in the bulk, in 14 cases (H), rev-vdW-DF2 was off by a mean 0.11 eV (24% of their mean size), and by 21% in the changes between them, which met our mark. The first figure is 42% in RPBE, 52% in BEEF-vdW and 23% in r²SCAN+rVV10. For the face's state against the deepest, beside the enthalpy of segregation, in 15 cases (C, S, Si and H), rev-vdW-DF2 was off by a mean 0.29 eV (23% of their mean size), and by 56% in the changes between them, which missed our mark. The first figure is 25% in RPBE, 25% in BEEF-vdW and 30% in r²SCAN+rVV10. Those on a lattice site were off by 0.70 eV (50%) and 0.75 eV (79%), against measurements that we had marked beforehand as weak. For the barriers against measured ones, most of which are of diffusion in the bulk and were set beside the inner hop's, in 15 cases (C, H, N and O), rev-vdW-DF2 was off by a mean 0.24 eV (18% of their mean size), and by 34% in the changes between them, which missed our mark. The first figure is 17% in RPBE, 19% in BEEF-vdW and 19% in r²SCAN+rVV10."], "members": [{"member": "1.4 on each nm²", "rev-vdW-DF2": 1.8, "RPBE": 1.74, "BEEF-vdW": 1.73, "r²SCAN+rVV10": 1.91}, {"member": "9.6 on each nm²", "rev-vdW-DF2": 1.48, "RPBE": 1.4, "BEEF-vdW": 1.4, "r²SCAN+rVV10": 1.57}, {"member": "15.1 on each nm²", "note": "The top before the shallow state isn't on PET-MAD's lowest route, which gave none in DFT, so it may be too high. Its highest saddle lay under one of the two states.", "rev-vdW-DF2": 1.48, "RPBE": 1.4, "BEEF-vdW": 1.39, "r²SCAN+rVV10": 1.57}], "agreement": {"margin": 0.05, "all methods": {"on_each_member's_sign": {"agree": 3, "disagree": 0}, "on_each_pair's_order": {"agree": 2, "disagree": 0, "too_close_to_tell": 1}}, "RPBE against rev-vdW-DF2": {"on_each_member's_sign": {"agree": 3, "disagree": 0}, "on_each_pair's_order": {"agree": 2, "disagree": 0, "too_close_to_tell": 1}, "mean_difference": -0.0733, "mean_absolute_difference_as_percent_of_the_mean_size": 4.6, "mean_absolute_difference_in_changes_between_members_as_percent_of_their_mean_size": 6.3}, "BEEF-vdW against rev-vdW-DF2": {"on_each_member's_sign": {"agree": 3, "disagree": 0}, "on_each_pair's_order": {"agree": 2, "disagree": 0, "too_close_to_tell": 1}, "mean_difference": -0.08, "mean_absolute_difference_as_percent_of_the_mean_size": 5.0, "mean_absolute_difference_in_changes_between_members_as_percent_of_their_mean_size": 6.3}, "r²SCAN+rVV10 against rev-vdW-DF2": {"on_each_member's_sign": {"agree": 3, "disagree": 0}, "on_each_pair's_order": {"agree": 2, "disagree": 0, "too_close_to_tell": 1}, "mean_difference": 0.0967, "mean_absolute_difference_as_percent_of_the_mean_size": 6.1, "mean_absolute_difference_in_changes_between_members_as_percent_of_their_mean_size": 6.2}}}, {"quantity": "the barrier from the face to the shallow state, in eV", "methods_and_checks": ["Plane-wave PAW DFT in VASP 6.6.1, with its usual datasets at 450 eV. rev-vdW-DF2 made the structures, from the proposals of the learned potential PET-MAD. RPBE, BEEF-vdW and r²SCAN+rVV10 are single points on those, with all lengths scaled to each one's own lattice. The face is an ideal one, in a small cell with no other defect, and energies are electronic unless they say otherwise. The shallow zone is the first 2 to 3 Å under the face, and the deep one the next as many. The values are for one atom going under, while any others stay on the face. Our check against measurements, mostly quoted ones, had only lone atoms in pure metals, with no halogen and only two on a lattice site. It added the interstitials' zero-point energies. For the deepest H's energy against the enthalpy of solution in the bulk, in 14 cases (H), rev-vdW-DF2 was off by a mean 0.11 eV (24% of their mean size), and by 21% in the changes between them, which met our mark. The first figure is 42% in RPBE, 52% in BEEF-vdW and 23% in r²SCAN+rVV10. For the face's state against the deepest, beside the enthalpy of segregation, in 15 cases (C, S, Si and H), rev-vdW-DF2 was off by a mean 0.29 eV (23% of their mean size), and by 56% in the changes between them, which missed our mark. The first figure is 25% in RPBE, 25% in BEEF-vdW and 30% in r²SCAN+rVV10. Those on a lattice site were off by 0.70 eV (50%) and 0.75 eV (79%), against measurements that we had marked beforehand as weak. For the barriers against measured ones, most of which are of diffusion in the bulk and were set beside the inner hop's, in 15 cases (C, H, N and O), rev-vdW-DF2 was off by a mean 0.24 eV (18% of their mean size), and by 34% in the changes between them, which missed our mark. The first figure is 17% in RPBE, 19% in BEEF-vdW and 19% in r²SCAN+rVV10."], "members": [{"member": "9.6 on each nm²", "rev-vdW-DF2": 1.4, "RPBE": 1.31, "BEEF-vdW": 1.3, "r²SCAN+rVV10": 1.46}, {"member": "15.1 on each nm²", "note": "The top before the shallow state isn't on PET-MAD's lowest route, which gave none in DFT, so it may be too high. Its highest saddle lay under one of the two states.", "rev-vdW-DF2": 1.35, "RPBE": 1.25, "BEEF-vdW": 1.25, "r²SCAN+rVV10": 1.41}], "agreement": {"margin": 0.05, "all methods": {"on_each_member's_sign": {"agree": 2, "disagree": 0}, "on_each_pair's_order": {"agree": 0, "disagree": 0, "too_close_to_tell": 1}}, "RPBE against rev-vdW-DF2": {"on_each_member's_sign": {"agree": 2, "disagree": 0}, "on_each_pair's_order": {"agree": 0, "disagree": 0, "too_close_to_tell": 1}, "mean_difference": -0.095, "mean_absolute_difference_as_percent_of_the_mean_size": 6.9, "mean_absolute_difference_in_changes_between_members_as_percent_of_their_mean_size": null}, "BEEF-vdW against rev-vdW-DF2": {"on_each_member's_sign": {"agree": 2, "disagree": 0}, "on_each_pair's_order": {"agree": 0, "disagree": 0, "too_close_to_tell": 1}, "mean_difference": -0.1, "mean_absolute_difference_as_percent_of_the_mean_size": 7.3, "mean_absolute_difference_in_changes_between_members_as_percent_of_their_mean_size": null}, "r²SCAN+rVV10 against rev-vdW-DF2": {"on_each_member's_sign": {"agree": 2, "disagree": 0}, "on_each_pair's_order": {"agree": 0, "disagree": 0, "too_close_to_tell": 1}, "mean_difference": 0.06, "mean_absolute_difference_as_percent_of_the_mean_size": 4.4, "mean_absolute_difference_in_changes_between_members_as_percent_of_their_mean_size": null}}}]}